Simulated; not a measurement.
{"formula": "Ni2Ru4Pt3", "space_group": "C2/m", "property": "magnetic ground state among collinear orders", "method": {"name": "r²SCAN", "program": "dft", "known_error": "On metals of V to Ni other than oxides and halides in our tests, it told rightly whether a magnet has a net moment or is an antiferromagnet in 82 of 96, made strong magnets' net moments 14% too large on average, and gave moments to 13 of 22 that have no magnetic order. Its competing phases and elements may have used any of our builds. Put on one zero, their energies agreed within 0.13 meV per atom in nine of ten, but about one magnetic run in fifty ended in another state."}, "notes": ["The values leave out spin–orbit coupling."], "structure": {"cell": {"a": 11.223, "b": 3.761, "c": 6.027, "beta": 107.33}, "sites": [["Ni", "4i", 0.2242, 0, 0.336], ["Ru", "4i", 0.1216, 0, 0.6772], ["Ru", "4i", 0.3269, 0, 0.0087], ["Pt", "2a", 0, 0, 0], ["Pt", "4i", 0.4392, 0, 0.6625]], "relaxed_in": "r²SCAN", "starting_structure": "a calculated one from the Alexandria database"}, "values": {"magnetic_order": "none", "kind_of_order_is_decided_in_this_method": true, "net_moment_μB_per_formula_unit": 0.0}, "ground_state": {"method": "r²SCAN", "program": "dft", "energy_above_hull_meV_per_atom": 97}, "notes_on_the_results": {"notes": ["No lower state came from starting with parallel or opposed spins."]}}